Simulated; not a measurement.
{"formula": "C12H17NO4S", "space_group": "P2_1", "property": "electric field gradients and quadrupole couplings", "method": {"name": "r²SCAN+rVV10", "program": "dft", "known_error": "In our tests on 74 crystals, 83 quadrupole couplings of various elements lay typically 10% from the measured ones, and within 25% four times in five, though small ones can be far off."}, "notes": ["The gradients are for atoms at rest. Vzz is the tensor's principal value of largest size. A coupling is the size of eQVzz/h, for the isotope's tabulated quadrupole moment Q (Stone, IAEA, INDC(NDS)-0833, 2021). A site's number counts its element's sites in the structure's order.", "Our tests had no ²H, and no ¹⁴N in a molecule. Where water or a CH₃, NH₃ or NH₄ group turns, a measured coupling is an average, and can be far smaller.", "The remaining notes are on the crystal's structure and ground state.", "In a crystal of molecules, the gap in r²SCAN+rVV10 was typically 35 to 45% narrower than by G₀W₀ in our tests."], "caution": "Some of these results are doubtful; see the notes after them.", "values": {"sites": {"C1": {"Vzz_1e21_V_per_m2": 0.84, "asymmetry": 0.47}, "C2": {"Vzz_1e21_V_per_m2": 2.58, "asymmetry": 0.38}, "C3": {"Vzz_1e21_V_per_m2": -1.09, "asymmetry": 0.77}, "C4": {"Vzz_1e21_V_per_m2": 0.72, "asymmetry": 0.86}, "C5": {"Vzz_1e21_V_per_m2": -0.63, "asymmetry": 0.99}, "C6": {"Vzz_1e21_V_per_m2": 0.72, "asymmetry": 0.52}, "C7": {"Vzz_1e21_V_per_m2": 1.23, "asymmetry": 0.84}, "C8": {"Vzz_1e21_V_per_m2": -0.69, "asymmetry": 0.69}, "C9": {"Vzz_1e21_V_per_m2": 3.2, "asymmetry": 0.78}, "C10": {"Vzz_1e21_V_per_m2": 4.35, "asymmetry": 0.23}, "C11": {"Vzz_1e21_V_per_m2": 3.48, "asymmetry": 0.32}, "C12": {"Vzz_1e21_V_per_m2": 5.31, "asymmetry": 0.16}, "H1": {"Vzz_1e21_V_per_m2": 2.74, "asymmetry": 0.01, "isotope": "2H", "quadrupole_coupling_size_MHz": 0.189, "highest_NQR_line_MHz": 0.143}, "H2": {"Vzz_1e21_V_per_m2": 2.61, "asymmetry": 0.03, "isotope": "2H", "quadrupole_coupling_size_MHz": 0.18, "highest_NQR_line_MHz": 0.136}, "H3": {"Vzz_1e21_V_per_m2": 2.82, "asymmetry": 0.04, "isotope": "2H", "quadrupole_coupling_size_MHz": 0.195, "highest_NQR_line_MHz": 0.148}, "H4": {"Vzz_1e21_V_per_m2": 2.65, "asymmetry": 0.04, "isotope": "2H", "quadrupole_coupling_size_MHz": 0.183, "highest_NQR_line_MHz": 0.139}, "H5": {"Vzz_1e21_V_per_m2": 2.85, "asymmetry": 0.04, "isotope": "2H", "quadrupole_coupling_size_MHz": 0.197, "highest_NQR_line_MHz": 0.149}, "H6": {"Vzz_1e21_V_per_m2": 2.76, "asymmetry": 0.04, "isotope": "2H", "quadrupole_coupling_size_MHz": 0.191, "highest_NQR_line_MHz": 0.145}, "H7": {"Vzz_1e21_V_per_m2": 2.84, "asymmetry": 0.03, "isotope": "2H", "quadrupole_coupling_size_MHz": 0.196, "highest_NQR_line_MHz": 0.149}, "H8": {"Vzz_1e21_V_per_m2": 2.82, "asymmetry": 0.02, "isotope": "2H", "quadrupole_coupling_size_MHz": 0.195, "highest_NQR_line_MHz": 0.147}, "H9": {"Vzz_1e21_V_per_m2": 2.75, "asymmetry": 0.01, "isotope": "2H", "quadrupole_coupling_size_MHz": 0.19, "highest_NQR_line_MHz": 0.143}, "H10": {"Vzz_1e21_V_per_m2": 2.77, "asymmetry": 0.03, "isotope": "2H", "quadrupole_coupling_size_MHz": 0.191, "highest_NQR_line_MHz": 0.145}, "H11": {"Vzz_1e21_V_per_m2": 2.76, "asymmetry": 0.06, "isotope": "2H", "quadrupole_coupling_size_MHz": 0.19, "highest_NQR_line_MHz": 0.146}, "H12": {"Vzz_1e21_V_per_m2": 2.77, "asymmetry": 0.01, "isotope": "2H", "quadrupole_coupling_size_MHz": 0.191, "highest_NQR_line_MHz": 0.144}, "H13": {"Vzz_1e21_V_per_m2": 2.76, "asymmetry": 0.06, "isotope": "2H", "quadrupole_coupling_size_MHz": 0.191, "highest_NQR_line_MHz": 0.146}, "H14": {"Vzz_1e21_V_per_m2": 2.77, "asymmetry": 0.01, "isotope": "2H", "quadrupole_coupling_size_MHz": 0.191, "highest_NQR_line_MHz": 0.144}, "H15": {"Vzz_1e21_V_per_m2": 2.8, "asymmetry": 0.05, "isotope": "2H", "quadrupole_coupling_size_MHz": 0.193, "highest_NQR_line_MHz": 0.147}, "H16": {"Vzz_1e21_V_per_m2": 2.75, "asymmetry": 0.06, "isotope": "2H", "quadrupole_coupling_size_MHz": 0.19, "highest_NQR_line_MHz": 0.145}, "H17": {"Vzz_1e21_V_per_m2": 2.76, "asymmetry": 0.06, "isotope": "2H", "quadrupole_coupling_size_MHz": 0.19, "highest_NQR_line_MHz": 0.146}, "O1": {"Vzz_1e21_V_per_m2": 12.1, "asymmetry": 0.11, "isotope": "17O", "quadrupole_coupling_size_MHz": 7.47, "highest_NQR_line_MHz": 2.23}, "O2": {"Vzz_1e21_V_per_m2": 12.0, "asymmetry": 0.16, "isotope": "17O", "quadrupole_coupling_size_MHz": 7.4, "highest_NQR_line_MHz": 2.21}, "O3": {"Vzz_1e21_V_per_m2": -17.4, "asymmetry": 0.37, "isotope": "17O", "quadrupole_coupling_size_MHz": 10.8, "highest_NQR_line_MHz": 3.15}, "O4": {"Vzz_1e21_V_per_m2": -18.4, "asymmetry": 0.98, "isotope": "17O", "quadrupole_coupling_size_MHz": 11.4, "highest_NQR_line_MHz": 3.03}, "N": {"Vzz_1e21_V_per_m2": -10.8, "asymmetry": 0.18, "Vzz_axis": "at 67° to its shortest bond (to C)", "isotope": "14N", "quadrupole_coupling_size_MHz": 5.35, "highest_NQR_line_MHz": 4.25}, "S": {"Vzz_1e21_V_per_m2": 4.28, "asymmetry": 0.52, "isotope": "33S", "quadrupole_coupling_size_MHz": 7.18, "highest_NQR_line_MHz": 3.75}}}, "structure": {"cell": {"a": 7.552, "b": 7.022, "c": 11.059, "beta": 99.63}, "sites": [["C", "2a", -0.0072, 0, 0.3151], ["C", "2a", 0.0677, 0.3611, 0.1415], ["C", "2a", 0.1291, 0.3788, 0.3813], ["C", "2a", 0.1728, 0.2923, 0.2623], ["C", "2a", 0.1737, 0.0725, 0.2903], ["C", "2a", 0.233, 0.9418, 0.1941], ["C", "2a", 0.2352, 0.248, 0.481], ["C", "2a", 0.3171, 0.0904, 0.4076], ["C", "2a", 0.3732, 0.3323, 0.2611], ["C", "2a", 0.4294, 0.0715, 0.7733], ["C", "2a", 0.4256, 0.9119, 0.8678], ["C", "2a", 0.4673, 0.1888, 0.3585], ["H", "2a", -0.0152, 0.3729, 0.382], ["H", "2a", 0.0393, 0.7649, 0.8994], ["H", "2a", 0.0055, 0.8489, 0.3387], ["H", "2a", 0.0148, 0.5051, 0.1458], ["H", "2a", 0.0579, 0.5736, 0.6113], ["H", "2a", 0.1089, 0.511, 0.7673], ["H", "2a", 0.1413, 0.952, 0.1068], ["H", "2a", 0.1465, 0.1799, 0.5363], ["H", "2a", 0.1729, 0.5267, 0.3923], ["H", "2a", 0.2313, 0.7945, 0.2253], ["H", "2a", 0.3012, 0.0832, 0.7116], ["H", "2a", 0.3369, 0.3261, 0.5433], ["H", "2a", 0.3132, 0.8152, 0.8416], ["H", "2a", 0.3559, 0.961, 0.4596], ["H", "2a", 0.3675, 0.9731, 0.1762], ["H", "2a", 0.4232, 0.9646, 0.96], ["H", "2a", 0.4648, 0.209, 0.8163], ["O", "2a", 0.189, 0.2326, 0.9417], ["O", "2a", 0.2488, 0.5679, 0.998], ["O", "2a", 0.3721, 0.678, 0.6093], ["O", "2a", 0.4313, 0.5202, 0.2951], ["N", "2a", 0.4093, 0.3038, 0.1379], ["S", "2a", 0.226, 0.374, 0.037]], "relaxed_in": "r²SCAN+rVV10", "starting_structure": "a measured one from the Crystallography Open Database"}, "ground_state": {"method": "r²SCAN+rVV10", "program": "dft", "energy_above_hull_meV_per_atom": 212, "magnetic_order": "none"}, "notes_on_the_results": {"notes": ["By Löwdin's projections, N's p orbital along the axis of Vzz holds 1.68 electrons, and the two across it 1.17 each on average. These counts move charge from anions to cations, so they compare only between sites with like neighbours, and to about 0.03 electron. In our tests such counts followed large changes of a gradient, but not always those of about 10%.", "Where the asymmetry is near 1, Vzz's sign and axis say little.", "The remaining notes are on the crystal's structure and ground state.", "Its volume ends 6% smaller than in the measured structure from which it began. The calculation leaves out thermal and zero-point expansion."]}, "run_times": {"this_property": ["r²SCAN+rVV10 single point with electric field gradients (70 atoms, 72 k-points): 35 s on 16 vCPUs (Intel Xeon).", "r²SCAN+rVV10 single point (70 atoms, 72 k-points): 61 s on 16 vCPUs (Intel Xeon).", "Together these used 26 vCPU-minutes."]}}